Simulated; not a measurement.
{"formula": "Co2P2O7", "space_group": "P-1", "property": "Bader charges", "method": {"name": "r²SCAN+U (U = 2.3 eV on Co), with Bader's analysis of the density", "program": "our DFT code", "known_error": "In our tests on over 100 crystals, our DFT code's and VASP's mean charges of an element differed by 0.01 e in the median, and by about 0.3 e at most, in perchlorates, where our DFT code's match a calculation with all the electrons."}, "notes": ["Sites are numbered by element in the order of the structure's list, and are given only where an element's atoms differ by 0.05 e or more.", "A Bader charge is not an oxidation state: in a salt it's usually smaller, and in an alloy it also counts how the atoms share the space.", "Our own script averages the atoms' charges, and gives any maximum of the density on a bond between two like atoms of a non-metal or metalloid to those atoms.", "The remaining notes are on the crystal's structure and ground state.", "The crystal's structure is within 0.1 Å of space group C2/m.", "In our tests on oxides, the gap in r²SCAN with a U missed measured ones by 0.5 eV on average, and was about as often too wide as too narrow.", "r²SCAN+U can choose the wrong magnetic order, or give one to a crystal that really has none."], "values": {"mean_charges_e": {"Co": 1.5, "P": 3.9, "O": -1.54}, "charges_of_unlike_sites_e": {"O1": -1.65, "O2": -1.53, "O3": -1.53, "O4": -1.53}, "mean_basin_volumes_Å3": {"Co": 9.9, "P": 2.7, "O": 13.4}}, "structure": {"cell": {"a": 4.496, "b": 5.278, "c": 5.306, "alpha": 103.89, "beta": 97.86, "gamma": 98.05}, "sites": [["Co", "2i", 0.4953, 0.3082, 0.6871], ["P", "2i", 0.0926, 0.7794, 0.7838], ["O", "1a", 0, 0, 0], ["O", "2i", 0.2126, 0.379, 0.376], ["O", "2i", 0.2757, 0.6173, 0.9258], ["O", "2i", 0.2803, 0.9233, 0.6241]], "relaxed_in": "r²SCAN+U (U = 2.3 eV on Co)", "starting_structure": "a calculated one from the Materials Project"}, "ground_state": {"method": "r²SCAN+U", "program": "our DFT code", "energy_above_hull_meV_per_atom": 8, "magnetic_order": "antiferromagnetic"}, "notes_on_the_results": {"notes": ["The remaining notes are on the crystal's structure and ground state.", "The crystal lies 8 meV per atom above another structure of this formula, a measured one (COD 2006658) in space group P2_1/c."]}, "run_times": {"this_property": ["Our DFT code, r²SCAN+U single point with Bader charges (22 atoms, 216 k-points, spin-polarised): 49 s on 16 vCPUs (AMD EPYC)."]}}